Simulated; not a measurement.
{"film": "amorphous In–Ga–Zn oxide (In:Ga:Zn = 3:1:2)", "defect": "one H in an oxygen vacancy", "method": "Plane-wave PAW DFT in VASP 6.6.1, with the potentials In_d, Ga_d_GW, Zn, O and H, at 450 eV, in a periodic amorphous cell of about 72 metal atoms, made self-consistent at the one k-point (¼, ¼, ¼). Each run begins with a rough one in PBEsol, which in a charged cell gives a BRMIX warning, as it starts from neutral atoms. Every run is a single point at a structure that r²SCAN relaxed in our DFT code, in a cell that a learned potential had quenched. A defect's structure is a minimum from a search about one site. It needn't be the lowest there, nor its charge the stable one. The cell has one defect for about 100 O, and a uniform background cancels any charge. Its O are matched to the perfect film's by the least movement, which also names any vacant site, and a distance from the defect is from the nearest of that site and its H. r²SCAN and LAK are meta-GGAs, and HSE06 is a screened hybrid. A quadrupole coupling, as NMR sees it, is C_Q = eQV_zz/h, where V_zz is the largest principal value in size of the electric field gradient at the nucleus, with the atoms at rest and no spin. η is that tensor's asymmetry, from 0 to 1, and near 1 the sign of C_Q means little. Q is 2.85783 for ²H, −25.58 for ¹⁷O, 772 for ¹¹⁵In, 107 for ⁷¹Ga and 122 for ⁶⁷Zn, in mb (Pyykkö, Mol. Phys. 116, 1328, 2018), the last good to 8%. The cores are frozen, so their polarisation is left out. The atoms described are any H, any hydroxyl's O, the nearest metal to any H on metal and, where electrons are trapped, the nearby metal or pair of metals whose spheres gain most s electrons in r²SCAN. Beside an H, those must also match the metals that hold the electrons in our DFT code. If that leaves no O or no metal, the most changed one is added, which is that within 4 Å whose 1s level the defect moves most, up or down. In, Ga and Zn count as bonded to O within 2.65, 2.35 and 2.5 Å, and to H within 2.45, 2.2 and 2.25, and H to O within 1.3. Sites with no such form, which can be most of them, give no value. Two sites that lead to one form count once, and a quantity is over those that have it in all its methods.", "film's_making": "The film is modelled by 7 cubic, periodic and stoichiometric cells of 168 atoms, with no surface and no hydrogen of their own. A learned potential cooled each from a melt, at 10 K/ps from 1,900 to 700 K, at no pressure. 1 more of this film's cells was dropped for beginning to crystallise. r²SCAN relaxed the cells to zero pressure, though a cube keeps a shear stress of about 1 GPa, and aged them: it put a vacancy (neutral, and +2) or a proton at each O, or a hydride beside each metal atom, relaxed, undid that and relaxed again, and kept any form that was over 0.04 eV lower with no O–O or metal–metal bond. A wider search can still find lower ones. A sputtered or ALD film isn't made so, and its structure may differ.", "known_errors": "Against PySCF's r²SCAN with all electrons in 11 small molecules, the gradients at In, Ga and Zn were on average 10 to 12% too small with the usual potentials, and 2 to 4% with semicore ones, which free the next s and p shells. With either they were about 4% too small at O, and 3% too large at H. In four cells of amorphous InGaZnO₄, semicore potentials raised In's by 10%, Ga's by 9% and Zn's by 4%. No value here is corrected for that. In five defects' cells with the usual potentials, a cutoff of 600 eV or four k-points moved an element's in r²SCAN by under 1% on average. No larger cell was tried, and no second code has repeated a film.", "lab_check": "Against seven measured couplings of Zn, Ga and O in crystalline oxides and hydroxides, r²SCAN's median miss was 20%, which misses our bar of 15%, LAK's 20% and HSE06's 18%. r²SCAN's were 20 to 26% too small at three Ga, 43% at the one Zn, and up to 17% too large at three O. With semicore potentials, which we tried afterwards, its median miss was 18%. We found none at In or H, or in a film.", "summary_of": "Quadrupole couplings", "density_g/cm³": 6.19, "cells": 7, "the size of ²H's C_Q at an H on metal at charge +1, in MHz": {"values": 21, "how_many_of_those_are_of_a_form_that": {"leaves a lasting rearrangement of the film": 3, "lies over another that a wider search found at its site": 1, "relaxes to another structure in HSE06": 1}, "mean": {"r²SCAN": 0.049, "LAK": 0.051, "HSE06": 0.051}, "standard_deviation": {"r²SCAN": 0.012, "LAK": 0.013, "HSE06": 0.012}, "least": {"r²SCAN": 0.03, "LAK": 0.031, "HSE06": 0.032}, "most": {"r²SCAN": 0.073, "LAK": 0.076, "HSE06": 0.074}, "mean_by_the_atom's_neighbours,_or_for_a_hydroxyl's_H_by_its_O's": {"In2 (4 values)": {"r²SCAN": 0.055, "LAK": 0.057, "HSE06": 0.056}, "In3 (3 values)": {"r²SCAN": 0.042, "LAK": 0.044, "HSE06": 0.043}, "InGa (3 values)": {"r²SCAN": 0.06, "LAK": 0.062, "HSE06": 0.061}, "InZn (7 values)": {"r²SCAN": 0.049, "LAK": 0.05, "HSE06": 0.051}}}, "the size of ²H's C_Q at an H on metal at charge −1 (with two electrons trapped on metals), in MHz": {"values": 22, "how_many_of_those_are_of_a_form_that": {"is shallow in r²SCAN, and may ionise in a larger cell": 16, "lies over another that a wider search found at its site": 15, "is of a sort that in HSE06 is almost never as stable as charge +1, except in Ga-rich films with no In": 22, "leaves a lasting rearrangement of the film": 2, "relaxes to another structure in HSE06": 2}, "mean": {"r²SCAN": 0.057, "LAK": 0.059, "HSE06": 0.059}, "standard_deviation": {"r²SCAN": 0.015, "LAK": 0.016, "HSE06": 0.015}, "least": {"r²SCAN": 0.037, "LAK": 0.038, "HSE06": 0.038}, "most": {"r²SCAN": 0.087, "LAK": 0.091, "HSE06": 0.088}, "mean_by_the_atom's_neighbours,_or_for_a_hydroxyl's_H_by_its_O's": {"In2 (5 values)": {"r²SCAN": 0.053, "LAK": 0.055, "HSE06": 0.055}, "InZn (6 values)": {"r²SCAN": 0.06, "LAK": 0.062, "HSE06": 0.062}}}, "the size of ¹¹⁵In's C_Q at a metal with a share of the trapped electrons at charge −1 (with two electrons trapped on metals), in MHz": {"values": 27, "how_many_of_those_are_of_a_form_that": {"is shallow in r²SCAN, and may ionise in a larger cell": 18, "lies over another that a wider search found at its site": 18, "is of a sort that in HSE06 is almost never as stable as charge +1, except in Ga-rich films with no In": 27, "leaves a lasting rearrangement of the film": 3, "relaxes to another structure in HSE06": 2}, "mean": {"r²SCAN": 264, "LAK": 273, "HSE06": 283}, "standard_deviation": {"r²SCAN": 86, "LAK": 87, "HSE06": 90}, "least": {"r²SCAN": 78, "LAK": 87, "HSE06": 88}, "most": {"r²SCAN": 416, "LAK": 431, "HSE06": 442}, "mean_by_the_atom's_neighbours,_or_for_a_hydroxyl's_H_by_its_O's": {"4 O (6 values)": {"r²SCAN": 248, "LAK": 259, "HSE06": 266}, "4 O and 1 H (3 values)": {"r²SCAN": 305, "LAK": 314, "HSE06": 327}, "5 O (7 values)": {"r²SCAN": 239, "LAK": 245, "HSE06": 255}}}, "the size of ¹¹⁵In's C_Q at the nearest metal to an H on metal at charge +1, in MHz": {"values": 9, "how_many_of_those_are_of_a_form_that": {"lies over another that a wider search found at its site": 1, "leaves a lasting rearrangement of the film": 1, "relaxes to another structure in HSE06": 1}, "mean": {"r²SCAN": 205, "LAK": 203, "HSE06": 217}, "standard_deviation": {"r²SCAN": 63, "LAK": 63, "HSE06": 65}, "least": {"r²SCAN": 97, "LAK": 97, "HSE06": 106}, "most": {"r²SCAN": 291, "LAK": 288, "HSE06": 304}, "mean_by_the_atom's_neighbours,_or_for_a_hydroxyl's_H_by_its_O's": {"4 O and 1 H (6 values)": {"r²SCAN": 194, "LAK": 192, "HSE06": 205}, "5 O and 1 H (3 values)": {"r²SCAN": 228, "LAK": 226, "HSE06": 239}}}, "the size of ¹¹⁵In's C_Q at the nearest metal to an H on metal at charge −1 (with two electrons trapped on metals), in MHz": {"values": 8, "how_many_of_those_are_of_a_form_that": {"is of a sort that in HSE06 is almost never as stable as charge +1, except in Ga-rich films with no In": 8, "is shallow in r²SCAN, and may ionise in a larger cell": 6, "lies over another that a wider search found at its site": 5, "leaves a lasting rearrangement of the film": 2, "relaxes to another structure in HSE06": 2}, "standard_deviation": {"r²SCAN": 82, "LAK": 81, "HSE06": 85}, "least": {"r²SCAN": 132, "LAK": 133, "HSE06": 141}, "most": {"r²SCAN": 353, "LAK": 351, "HSE06": 373}, "mean_by_the_atom's_neighbours,_or_for_a_hydroxyl's_H_by_its_O's": {"4 O and 1 H (5 values)": {"r²SCAN": 211, "LAK": 209}, "5 O and 1 H (3 values)": {"r²SCAN": 242, "LAK": 240, "HSE06": 254}}}, "the size of ¹⁷O's C_Q at the most changed O within 4 Å at charge +1, in MHz": {"values": 21, "how_many_of_those_are_of_a_form_that": {"leaves a lasting rearrangement of the film": 3, "lies over another that a wider search found at its site": 1, "relaxes to another structure in HSE06": 1}, "mean": {"r²SCAN": 3.94, "LAK": 3.66, "HSE06": 4.13}, "standard_deviation": {"r²SCAN": 1.11, "LAK": 1.0, "HSE06": 1.18}, "least": {"r²SCAN": 1.23, "LAK": 1.16, "HSE06": 1.24}, "most": {"r²SCAN": 5.61, "LAK": 5.2, "HSE06": 5.86}}, "the size of ¹⁷O's C_Q at the most changed O within 4 Å at charge −1 (with two electrons trapped on metals), in MHz": {"values": 22, "how_many_of_those_are_of_a_form_that": {"is shallow in r²SCAN, and may ionise in a larger cell": 16, "lies over another that a wider search found at its site": 15, "is of a sort that in HSE06 is almost never as stable as charge +1, except in Ga-rich films with no In": 22, "leaves a lasting rearrangement of the film": 2, "relaxes to another structure in HSE06": 2}, "mean": {"r²SCAN": 3.5, "LAK": 3.3, "HSE06": 3.69}, "standard_deviation": {"r²SCAN": 1.27, "LAK": 1.16, "HSE06": 1.35}, "least": {"r²SCAN": 1.42, "LAK": 1.38, "HSE06": 1.42}, "most": {"r²SCAN": 5.46, "LAK": 5.01, "HSE06": 5.74}, "mean_by_the_atom's_neighbours,_or_for_a_hydroxyl's_H_by_its_O's": {"In2Ga (4 values)": {"r²SCAN": 4.41, "LAK": 4.16, "HSE06": 4.62}, "In2GaZn (3 values)": {"r²SCAN": 2.02, "LAK": 1.93, "HSE06": 2.07}, "In2Zn (3 values)": {"r²SCAN": 4.87, "LAK": 4.52, "HSE06": 5.12}}}, "the size of ⁶⁷Zn's C_Q at the nearest metal to an H on metal at charge +1, in MHz": {"values": 9, "how_many_of_those_are_of_a_form_that": {"leaves a lasting rearrangement of the film": 1}, "mean": {"r²SCAN": 18.5, "LAK": 18.8, "HSE06": 18.8}, "standard_deviation": {"r²SCAN": 7.9, "LAK": 7.9, "HSE06": 8.0}, "least": {"r²SCAN": 7.1, "LAK": 7.5, "HSE06": 7.4}, "most": {"r²SCAN": 34.3, "LAK": 34.9, "HSE06": 35.0}}, "the size of ⁶⁷Zn's C_Q at the nearest metal to an H on metal at charge −1 (with two electrons trapped on metals), in MHz": {"values": 9, "how_many_of_those_are_of_a_form_that": {"is shallow in r²SCAN, and may ionise in a larger cell": 6, "lies over another that a wider search found at its site": 8, "is of a sort that in HSE06 is almost never as stable as charge +1, except in Ga-rich films with no In": 9}, "mean": {"r²SCAN": 19.8, "LAK": 20.2, "HSE06": 20.4}, "standard_deviation": {"r²SCAN": 6.0, "LAK": 6.1, "HSE06": 6.0}, "least": {"r²SCAN": 9.1, "LAK": 9.4, "HSE06": 9.6}, "most": {"r²SCAN": 27.1, "LAK": 27.8, "HSE06": 27.8}}, "the size of ⁷¹Ga's C_Q at a metal with a share of the trapped electrons at charge −1 (with two electrons trapped on metals), in MHz": {"values": 6, "how_many_of_those_are_of_a_form_that": {"is shallow in r²SCAN, and may ionise in a larger cell": 4, "lies over another that a wider search found at its site": 4, "is of a sort that in HSE06 is almost never as stable as charge +1, except in Ga-rich films with no In": 6, "relaxes to another structure in HSE06": 1}, "mean": {"r²SCAN": 17.3, "LAK": 18.8, "HSE06": 18.3}, "standard_deviation": {"r²SCAN": 3.0, "LAK": 3.2, "HSE06": 3.3}, "least": {"r²SCAN": 12.9, "LAK": 14.5, "HSE06": 13.2}, "most": {"r²SCAN": 22.2, "LAK": 24.0, "HSE06": 23.2}}, "the size of ⁷¹Ga's C_Q at the nearest metal to an H on metal at charge −1 (with two electrons trapped on metals), in MHz": {"values": 4, "how_many_of_those_are_of_a_form_that": {"is shallow in r²SCAN, and may ionise in a larger cell": 3, "lies over another that a wider search found at its site": 2, "is of a sort that in HSE06 is almost never as stable as charge +1, except in Ga-rich films with no In": 4}, "mean": {"r²SCAN": 24.4, "LAK": 24.3, "HSE06": 25.1}, "standard_deviation": {"r²SCAN": 2.9, "LAK": 3.0, "HSE06": 2.8}, "least": {"r²SCAN": 21.0, "LAK": 21.0, "HSE06": 22.0}, "most": {"r²SCAN": 27.1, "LAK": 27.2, "HSE06": 27.8}}}